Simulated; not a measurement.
{"formula": "Sr2InGeS5", "space_group": "Cmc2_1", "property": "Bader charges", "method": {"name": "r²SCAN, with Bader's analysis of the density", "program": "our DFT code", "known_error": "In our tests on over 100 crystals, our DFT code's and VASP's mean charges of an element differed by 0.01 e in the median, and by about 0.3 e at most, in perchlorates, where our DFT code's match a calculation with all the electrons."}, "notes": ["Sites are numbered by element in the order of the structure's list, and are given only where an element's atoms differ by 0.05 e or more.", "A Bader charge is not an oxidation state: in a salt it's usually smaller, and in an alloy it also counts how the atoms share the space.", "Our own script averages the atoms' charges, and gives any maximum of the density on a bond between two like atoms of a non-metal or metalloid to those atoms.", "Electrons between the atoms, as in an electride, count as an atom's unless the density has a maximum there."], "values": {"mean_charges_e": {"Sr": 1.57, "In": 1.37, "Ge": 1.13, "S": -1.13}, "charges_of_unlike_sites_e": {"S1": -0.91, "S2": -1.19, "S3": -1.09, "S4": -1.27, "S5": -1.16}, "mean_basin_volumes_Å3": {"Sr": 18.9, "In": 16.3, "Ge": 14.4, "S": 29.0}}, "structure": {"cell": {"a": 4.169, "b": 17.236, "c": 11.89}, "sites": [["Sr", "4a", 0, 0.1169, 0], ["Sr", "4a", 0, 0.1247, 0.3639], ["In", "4a", 0, 0.2116, 0.6546], ["Ge", "4a", 0, 0.4388, 0.2413], ["S", "4a", 0, 0.0475, 0.6585], ["S", "4a", 0, 0.2935, 0.0153], ["S", "4a", 0, 0.3132, 0.3098], ["S", "4a", 0, 0.3553, 0.6787], ["S", "4a", 0, 0.4994, 0.4083]], "relaxed_in": "r²SCAN", "starting_structure": "a calculated one from the Alexandria database"}, "ground_state": {"method": "r²SCAN", "program": "our DFT code", "energy_above_hull_meV_per_atom": 63, "magnetic_order": "none"}, "run_times": {"this_property": ["Our DFT code, r²SCAN single point with Bader charges (18 atoms, 240 k-points): 27 s on 16 vCPUs (AMD EPYC)."]}}